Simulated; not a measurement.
{"formula": "PbZnP2O7", "space_group": "P2_1/c", "property": "refractive index and optical absorption", "method": {"name": "r²SCAN by independent particles, moved to HSE06's gap, without excitons, local fields, phonons or spin–orbit coupling", "program": "dft", "known_error": "In our tests on 54 crystals with direct gaps over 1.2 eV, it missed the refractive index measured below the gap by 3% on average, while Abbe numbers were about a quarter too high, and absorption near the edge was often only half the measured."}, "notes": ["If p, d or f levels of Pb form a band edge, spin–orbit coupling mixes them, which can brighten a weak or forbidden transition, though not one that parity forbids.", "The onsets share the error of HSE06's gap. In our tests on 56 compounds of Tl, Pb or Bi, HSE06 without spin–orbit coupling missed the measured gap by 0.5 eV on average, and was usually too wide.", "The remaining notes are on the crystal's structure and ground state.", "The gap in r²SCAN is typically 20 to 30% too narrow, by our tests.", "With spin–orbit coupling a gap in r²SCAN is usually too narrow, so it needn't be nearer the real one than the gap without."], "caution": "Some of these results are doubtful; see the notes after them.", "values": {"refractive_index_at_long_wavelengths": 1.78, "electronic_permittivity": 3.18, "refractive_index_at_589_nm": 1.81, "refractive_index_at_589_nm_by_polarisation": {"nearly perpendicular to the ab plane": 1.8, "along b": 1.8, "at 10° from a": 1.82}, "birefringence_at_long_wavelengths": 0.025, "birefringence_at_589_nm": 0.026, "abbe_number": 47, "onset_of_direct_absorption_at_1_per_μm_eV": 6.09, "onset_above_band_gap_eV": 0.25, "onset_of_direct_absorption_at_10_per_μm_eV": 6.45, "direct_absorption_at_589_nm_per_μm": 0, "efficiency_of_an_ideal_solar_cell_0.5_μm_thick_by_direct_absorption_percent": 0.0}, "structure": {"cell": {"a": 5.331, "b": 8.298, "c": 13.917, "beta": 112.42}, "sites": [["Pb", "4e", -0.014, 0.1704, 0.2792], ["Zn", "4e", 0.2762, 0.1503, 0.6061], ["P", "4e", 0.3403, 0.6988, 0.0189], ["P", "4e", 0.415, 0.5363, 0.6639], ["O", "4e", 0.1114, 0.6864, 0.912], ["O", "4e", 0.1788, 0.562, 0.6976], ["O", "4e", 0.284, 0.5977, 0.1006], ["O", "4e", 0.3263, 0.1196, 0.7629], ["O", "4e", 0.334, 0.6151, 0.551], ["O", "4e", 0.3775, 0.1665, 0.48], ["O", "4e", 0.4764, 0.1397, 0.1528]], "relaxed_in": "r²SCAN", "starting_structure": "a measured one from the Crystallography Open Database"}, "ground_state": {"method": "r²SCAN", "program": "dft", "energy_above_hull_meV_per_atom": 0, "magnetic_order": "none"}, "notes_on_the_results": {"notes": ["Every transition is moved up by 0.93 eV, which makes the least direct gap 5.86 eV, as in HSE06. That is also its band gap, to within 0.02 eV.", "The transition across r²SCAN's least direct gap, at Γ, is weak: its Kane energy 2|p|²/m is 0.18 eV, as a mean over polarisations. The first transition at that point whose mean Kane energy is 1 eV or more lies 0.28 eV higher.", "The polarisations' onsets lie close together: their spread, from where one reaches 1 per μm to where all do, is 0.08 eV.", "Up to 13 eV, the mean ε₂, smoothed by 0.1 eV, has peaks of 3.6 at 8.2 eV and 3.2 at 12.4 eV.", "Spin–orbit coupling, which is left out, narrows the least direct gap by 0.51 eV, and may move the onsets by as much.", "The remaining notes are on the crystal's structure and ground state.", "The ground state's band edges weren't searched for again with spin–orbit coupling, so its gap with that may be too wide."]}, "run_times": {"this_property": ["HSE06 single point with band energies (44 atoms, 18 k-points, bands at 7 k-points): 30 s on 32 vCPUs (AMD EPYC).", "r²SCAN single point with independent-particle optics (44 atoms, 36 k-points, 18-point k-mesh for the optics, 281 bands, k·p interpolation between the k-points): 56 s on 16 vCPUs (AMD EPYC).", "r²SCAN single point with independent-particle optics (44 atoms, 36 k-points, 1 k-point for the optics, 80 empty bands): 28 s on 16 vCPUs (AMD EPYC).", "Together these used 38 vCPU-minutes."]}}